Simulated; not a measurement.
{"step": "TiCl3* → TiCl2* + Cl*", "face": "C54-TiSi₂(131)", "about": "Part of a network of reactions for the thermal atomic layer deposition of TiSi2 on itself. The slab was cut from the crystal at rev-vdW-DF2's lattice (a = 4.805, b = 8.267, c = 8.541 Å), and is 7.5 Å thick, with its lowest 50% of atoms held and Si and Ti outermost. In rev-vdW-DF2 its surface energy is 10% above that of the lowest face that was tried, (111), at chemical potentials midway between those of the film's equilibria with its two neighbouring solids. In rev-vdW-DF2's tests of this slab with Cl, CO and an adatom, a finer k-mesh than the energies' moved an energy of adsorption by up to 0.01 eV (0.8%), a wider cell (where the site was the same) by 0.008 eV (0.5%), and more held layers by 0.01 eV (0.7%), where the percentages are of those energies' mean size. By rev-vdW-DF2's static energies this ending would take up more Si even at the film's Si-poor limit, so a lone fragment here binds to a face that would probably be partly covered. The film is taken to be this form of the crystal, though it may grow in another, or be amorphous.", "method": "Plane-wave PAW DFT in our DFT code. rev-vdW-DF2 made the structures and vibrations, from starts that learned potentials proposed, and r²SCAN+rVV10, optB88-vdW and RPBE are single points on those structures. optB88-vdW is close kin to rev-vdW-DF2, so their agreement shows little, and RPBE has no dispersion, so it binds large fragments too weakly. A star marks what is adsorbed. Each fragment is alone in its cell on a clean face, where a film that grows is crowded and rough. Energies are electronic, with no zero-point energy unless they say so. The slab is Ti24Si48, with its lowest 36 atoms held, in a cell of 1.11 nm² by 25 Å, with a dipole correction. Its k-mesh is 2×2 shifted for structures and 3×3 shifted for energies, which are extrapolated from a Gaussian smearing of 0.2 eV. Each energy had a search for lower electronic states. rev-vdW-DF2's also tested for a magnet, and the other methods have spin only where it found one. Wavenumbers are with the slab held still, so by the reduced mass the stretch of a bond to one of its atoms is too low, by up to about half where that atom is much the lighter. Reactants and products are each at their lowest found, and apart, from runs that aren't among those timed here. Atoms count as bonded within 1.22 times the sum of their covalent radii plus 0.1 Å, and hollows of different stacking aren't told apart.", "search": "The learned potential PET-MAD began 18 scans and 40 guesses with the bonds half made, and refined the lowest, which it also tried at 24 other places. Another learned potential climbed from 32 copies of the lowest tops. DFT tried 2 of the lowest paths, and a lower one may exist. Moves between sites and conformers are taken to be faster than the step. One calculator jumped between all these structures, which is the likely cause of any warning on its trajectory's energy.", "known_errors": ["Against 15 barriers of small molecules on Ru, Rh, Ir and NiAl, derived from measurements (three are those of functionals that match molecular beams, one of them RPBE), the mean absolute error was 0.41 eV (46% of the mean size) in rev-vdW-DF2, 0.50 (55%) in r²SCAN+rVV10, 0.35 (39%) in optB88-vdW and 0.16 (18%) in RPBE. On average rev-vdW-DF2 put the 7 from the gas 0.56 eV (77%) too low, the 5 splittings on the surface 0.29 eV (31%) too low and the 3 recombinations 0.28 eV (22%) too high. In rev-vdW-DF2, 29 differences between them of over 0.2 eV (0.87 on average) were 58% off, and 86% had the right sign. So rev-vdW-DF2 missed our pass mark (0.2 eV and 25%, with differences under 50% off and 85% right in sign). RPBE met it. Trends between faces are barely tested. No measured case had a halogen, a precursor or a large ligand, or was on Mo or a silicide.", "In all 26 whole reactions that were checked against tabulated enthalpies (of metal halides, carbonyls and RuO₄), all four methods put the way from the gaseous precursor to the film too far uphill, by a mean 1.6 to 1.9 eV a molecule (47% to 57% of the mean size). Their spread doesn't show this error, and how it's shared among the steps is unknown.", "A random 162 steps were searched again on PET-MAD alone, about three times as hard and from another seed. In rev-vdW-DF2 its top was over 0.1 eV lower (about 14% of a typical barrier) in 24, and that much higher in 11. Only 10 of the lower ones were converged saddles that lead to the products, and those were at most 0.5 eV lower.", "As a test of the program alone, VASP made r²SCAN+rVV10 single points on the same structures for 1099 steps of smaller fragments without spin. Its barriers differed from our DFT code's by a mean 0.004 eV (0.6% of their mean size), and by at most 0.03."], "outcome": "The top is a saddle that was converged on DFT's forces, with a negative curvature along its mode. DFT relaxations from its two sides gave the structures before and after it. Those could stop at 0.05 eV/Å, so either may be a shelf and no true minimum.", "top_above_the_reactants_eV": {"rev-vdW-DF2": 0.72, "r²SCAN+rVV10": 0.82, "optB88-vdW": 0.77, "RPBE": 0.88, "range": "0.16 eV, 20% of their mean size (0.10 eV without RPBE)"}, "reaction_energy_eV": {"rev-vdW-DF2": -0.17, "r²SCAN+rVV10": -0.11, "optB88-vdW": -0.17, "RPBE": -0.16, "range": "0.06 eV, 39% of their mean size (0.06 eV without RPBE)", "signs": "agree"}, "rates": {"about": "By transition-state theory, at kT/h over the highest in free energy of the top and the two sides, with no tunnelling, diffusion or count of equivalent paths. Where two fragments meet, a constant is per site, and is to be multiplied by both coverages. The adsorbate's atoms vibrate harmonically on a rigid slab, with imaginary modes and those under 50 cm⁻¹ raised to that, which understates the entropy of what is loosely bound.", "°C": [200, 300, 400], "forward": {"rev-vdW-DF2_zero_point_change_to_the_top_eV": -0.02, "rev-vdW-DF2_prefactor_over_the_top_at_300_°C_per_s": "1.9e+12", "log10_rate_constant_per_s": {"rev-vdW-DF2": [4.7, 6.1, 7.0], "r²SCAN+rVV10": [3.7, 5.2, 6.3], "optB88-vdW": [4.2, 5.6, 6.6], "RPBE": [3.0, 4.7, 5.8], "range": [1.7, 1.4, 1.2], "range_without_RPBE": [1.0, 0.9, 0.7]}}, "backward": {"rev-vdW-DF2_zero_point_change_to_the_top_eV": -0.01, "rev-vdW-DF2_prefactor_over_the_top_at_300_°C_per_s": "1.8e+12", "log10_rate_constant_per_s": {"rev-vdW-DF2": [2.9, 4.5, 5.7], "r²SCAN+rVV10": [2.4, 4.1, 5.4], "optB88-vdW": [2.3, 4.0, 5.3], "RPBE": [1.3, 3.2, 4.6], "range": [1.6, 1.3, 1.1], "range_without_RPBE": [0.6, 0.5, 0.4]}}}, "in_rev-vdW-DF2": {"apart": {"TiCl3*": "Ti to 3 Si and 2 Ti; Cl to 1 Ti (×2)", "TiCl2*": "Ti to 3 Si and 2 Ti; Cl to 1 Ti (×2)", "Cl*": "Cl to 1 Ti"}, "along_the_path": {"before": {"eV_against_the_top_on_the_structures_mesh": -0.72, "parting_Ti1–Cl4_Å": 2.22, "bonded": "Ti to 3 Si and 2 Ti; Cl to 1 Ti (×2)"}, "top": {"eV_against_the_top_on_the_structures_mesh": 0.0, "parting_Ti1–Cl4_Å": 3.29, "bonded": "Ti to 3 Si and 2 Ti; Cl to 1 Ti (×2); Cl to 1 Si and 1 Ti"}, "after": {"eV_against_the_top_on_the_structures_mesh": -0.66, "parting_Ti1–Cl4_Å": 5.8, "bonded": "Ti to 3 Si and 2 Ti; Cl to 1 Ti (×2); Cl to 2 Ti"}}, "at_the_top": {"bonds_to_the_slab_Å": {"Ti1–Si(s)": [2.51, 2.61, 2.71], "Ti1–Ti(s)": [3.02, 3.05], "Cl2–Ti(s)": [2.43], "Cl3–Ti(s)": [2.44], "Cl4–Si(s)": [2.59], "Cl4–Ti(s)": [2.6]}, "own_bonds_Å": {"Ti1–Cl2": 2.37, "Ti1–Cl3": 2.36}, "bader_charge_e": -0.6, "bader_charges_e": {"Ti1": 1.37, "Cl2": -0.66, "Cl3": -0.65, "Cl4": -0.66}, "work_function_eV": {"clean": 4.38, "with_it": 4.61}, "d_band_centre_of_the_bonded_atoms_when_clean_eV": 1.04, "largest_move_of_a_slab_atom_Å": 0.28, "wavenumbers_cm-1": "81i 71 79 89 108 139 174 191 193 208 310 342", "structure_Å": "Ti1 0.00 0.00 1.55; Cl2 -1.08 -1.92 2.42; Cl3 2.08 0.69 2.43; Cl4 -2.95 1.44 1.75; Si(s) 1.03 -1.15 -0.56; Si(s) -1.60 0.01 -0.64; Si(s) -0.04 1.96 -0.02; Ti(s) 2.53 0.81 0.04; Ti(s) -1.12 -2.35 0.02; Ti(s) -4.14 1.12 -0.54; Si(s) -2.63 3.11 -0.20"}}, "run_times": ["a search for a fragment's poses with the learned potential PET-MAD (76 atoms): 240 s on 16 vCPUs (AMD EPYC).", "a search for a step's saddles with the learned potential PET-MAD (76 atoms): 959 s on 16 vCPUs (AMD EPYC).", "rev-vdW-DF2 search for a saddle and its ends in our DFT code, with the learned potential PET-MAD choosing the steps (76 atoms): 591 s on 16 vCPUs (Intel Xeon).", "rev-vdW-DF2 relaxation of a slab in our DFT code (72 atoms): 31 s on 16 vCPUs (AMD EPYC).", "rev-vdW-DF2 single point on a slab in our DFT code, with a search for lower electronic states, 3 runs (72 to 76 atoms): 14 to 344 s each on 16 vCPUs (AMD EPYC).", "r²SCAN+rVV10 single point on a slab in our DFT code, with a search for lower electronic states, 2 runs (72 to 76 atoms): 104 to 290 s each on 16 vCPUs (AMD EPYC, Intel Xeon).", "optB88-vdW single point on a slab in our DFT code, with a search for lower electronic states, 2 runs (72 to 76 atoms): 31 to 47 s each on 16 vCPUs (AMD EPYC).", "RPBE single point on a slab in our DFT code, with a search for lower electronic states, 2 runs (72 to 76 atoms): 22 to 40 s each on 16 vCPUs (AMD EPYC, Intel Xeon).", "searches for saddles and their ends with a learned potential, and not DFT (76 atoms): 25 s on one shared H100.", "rev-vdW-DF2 force constants of an adsorbate by finite differences in our DFT code (76 atoms): 330 s on 16 vCPUs (AMD EPYC)."]}